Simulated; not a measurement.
{"formula": "Fe2B", "space_group": "I4/mcm", "property": "an error bar on a formation energy", "method": {"name": "BEEF-vdW's ensemble, starting from the crystal as relaxed in r²SCAN", "program": "VASP 6.6.1", "settings": {"compare": "elements"}, "run_in": "BEEF-vdW", "as_run": ["Energies in BEEF-vdW, by VASP. Each spread is one standard deviation over its ensemble of functionals, with the structures and densities held.", "The crystal was relaxed again in BEEF-vdW, from its ground state's magnetic order, and its volume grew by 0.5%."], "by_quantity": ["formation energy: BEEF-vdW, with its ensemble's spread"], "in_general": "The crystal, its elements and competing phases are relaxed in BEEF-vdW, which has an ensemble of variants (Wellendorff et al., 2012). All variants are GGAs with the same dispersion, so their spread misses shared errors. Of our 124 nonmagnetic compounds, 65% had a measured enthalpy within one spread. BEEF-vdW's formation enthalpies averaged 0.18 eV per atom too shallow for insulators, 0.12 for carbides, nitrides and borides, and about right for intermetallics. VASP gives the energies, their parts, forces and stresses, and ASE makes the ensemble's members from the parts. Our own scripts step the structures to their minima, take differences between phases, and work out the members' spread and shares."}, "notes": ["Energies in BEEF-vdW, by VASP. Each spread is one standard deviation over its ensemble of functionals, with the structures and densities held.", "It wasn't set against any competing phase.", "All the ensemble's functionals are GGAs, so its spread leaves out what a U or exact exchange would do to d or f electrons with moments. Our 124 test compounds had no moments."], "values": {"formation_energy_in_BEEF-vdW_in_eV_per_atom": -0.278, "spread_of_the_formation_energy_over_BEEF-vdW's_ensemble_in_eV_per_atom": 0.089}, "structure": {"cell": {"a": 5.09, "c": 4.238}, "sites": [["Fe", "8h", 0.1675, 0.6675, 0], ["B", "4a", 0, 0, 0.25]], "relaxed_in": "r²SCAN", "starting_structure": "a measured one from the Crystallography Open Database"}, "notes_on_the_results": {"notes": ["The crystal was relaxed again in BEEF-vdW, from its ground state's magnetic order, and its volume grew by 0.5%.", "Formation energy: −0.278 eV per atom, with a spread of 0.089, from ferromagnetic bcc Fe (space group Im-3m) and α-rhombohedral B (space group R-3m)."], "on_the_method": {"uncertainty_of_the_calculation": {"formation energy": "0.09 eV per atom"}}}, "run_times": {"this_calculation": ["VASP, BEEF-vdW single point, 2 runs (6 atoms, spin-polarised): 32 s (5×5×5 k-mesh, light settings) and 2.1 min (768 k-points) on 16 vCPUs (AMD EPYC).", "The learned potential PET-OMat, finite-difference Hessian to precondition DFT's relaxation, 2 runs (6 atoms): 9 to 12 s each on 4 vCPUs (AMD EPYC).", "VASP, BEEF-vdW relaxation, 2 runs (6 atoms, spin-polarised, 3 steps): 3.1 min (7×7×7 k-mesh) and 4.0 min (768 k-points) on 16 vCPUs (AMD EPYC).", "VASP, BEEF-vdW single point with its error ensemble, 3 runs: from 33 s (1 atom, 21×21×21 k-mesh, spin-polarised) to 1.8 min (6 atoms, 768 k-points, spin-polarised) on 16 vCPUs (AMD EPYC), summing to 3.0 min.", "Together these used 3.4 vCPU-hours."]}}